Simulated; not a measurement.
{"formula": "BN", "space_group": "F-43m", "property": "a dopant's or impurity's charge states, levels and formation energy", "of": {"defect": "Au on B's site"}, "series": ["Guests on B's site in BN (F-43m)", "Au on B's site in different crystals"], "results": {"r²SCAN": {"method": {"name": "r²SCAN supercell at one k-point, searched from several starting structures in PBEsol, corrected for its size, and set against HSE06's band edges, with the energies of the states that are stable or nearly so from a larger supercell of 280 atoms", "program": "VASP 6.6.1 for the supercells and the alignment of the band edges, and our DFT code for the host's permittivities, gap in HSE06 and competing phases, with our own scripts for the search, the relaxations and the size correction", "known_error": "As it's run here, against 33 measured levels of 4d and 5d metals on a site (21 in Si or Ge), this method was 0.18 eV off on average, or 14% of the gap (35% at worst), and mostly too high, where guessing mid-gap is 26% off. Any that it didn't find in the gap (5) count as at its edge. That passed our mark. The tests of the method as it's run here weren't blind: the calculation, and our rules for which values count, were refined after results on those cases had been seen, though nothing was fitted to them. Formation energies were checked only for 8 interstitial 3d metals in Si, and were 0.43 eV (16%) from measured ones on average, and mostly too low.", "formation_energies": "They are VASP's, all lowered by 0.14 eV, which is our DFT code's difference from it on single points at a charge of 0, each with its own elements. That is because VASP's PAW files here are lighter."}, "values": {"host_band_gap_in_HSE06_eV": 5.79, "stable_charges": [2, 1, 0, -1, -2], "transition_levels": [{"charges": "+2/+1", "above_valence_band_eV": 0.25, "below_conduction_band_eV": 5.54}, {"charges": "+1/0", "above_valence_band_eV": 1.89, "below_conduction_band_eV": 3.9}, {"charges": "0/-1", "above_valence_band_eV": 2.96, "below_conduction_band_eV": 2.83}, {"charges": "-1/-2", "above_valence_band_eV": 3.9, "below_conduction_band_eV": 1.89}], "formation_energy_with_fermi_level_at_valence_band_top_eV": {"+3": 11.63, "+2": 11.12, "+1": 11.37, "0": 13.26, "-1": 16.23, "-2": 20.13}, "formation_energy_with_fermi_level_in_mid_gap_eV": 13.26, "growth_for_these_energies": {"favours_the_defect": "most", "chemical_potentials_from_elements_at_0_K_eV": {"Au": 0.0, "B": -1.6}, "in_equilibrium_with": ["elemental Au", "N₂ gas at 1000 K and 1 bar"]}, "unpaired_electrons": {"+2": 2, "+1": 3, "0": 2, "-1": 1, "-2": 0}, "capture_of_a_carrier": {"charge_before": -1, "captures": "hole", "zero_phonon_line_eV": 2.96, "relaxation_energy_eV": 0.4, "mean_phonon_energy_meV": 118, "huang_rhys_factor": 3.3, "classical_barrier_to_nonradiative_capture_eV": 4.17, "emission_peak_if_radiative_eV": 2.57, "emission_width_at_300_K_eV": 0.51}}, "bader_charges": {"method": "Bader's partition of r²SCAN's density in our DFT code, on VASP's structures and spins, in units of e. They are usually much smaller than formal charges.", "by_the_cell's_charge": {"+2": {"guest": 0.99, "atom_that_it_replaces": 2.26, "nearest_neighbours": [{"element": "N", "count": 4, "mean_charge": -1.75, "in_the_perfect_crystal": -2.26}]}, "+1": {"guest": 0.89, "atom_that_it_replaces": 2.26, "nearest_neighbours": [{"element": "N", "count": 4, "mean_charge": -1.84, "in_the_perfect_crystal": -2.26}]}, "0": {"guest": 0.76, "atom_that_it_replaces": 2.26, "nearest_neighbours": [{"element": "N", "count": 4, "mean_charge": -1.97, "in_the_perfect_crystal": -2.26}]}, "−1": {"guest": 0.57, "atom_that_it_replaces": 2.26, "nearest_neighbours": [{"element": "N", "count": 4, "mean_charge": -2.08, "in_the_perfect_crystal": -2.26}]}, "−2": {"guest": 0.35, "atom_that_it_replaces": 2.26, "nearest_neighbours": [{"element": "N", "count": 4, "mean_charge": -2.19, "in_the_perfect_crystal": -2.26}]}}}, "second_code": {"method": "Our DFT code repeated the stable states in r²SCAN as single points on VASP's structures and spins, with its own PAW files and its own energies of the elements. It then searched each for a lower electronic state, with the spin free and the atoms held. The structures, the band edges, any change in a larger supercell and any hydrogen-like estimate are taken from the first calculation, so those aren't checked.", "levels_above_valence_band": {"(+2/+1)": {"VASP_eV": 0.25, "dft_eV": 0.26, "difference_as_percent_of_the_gap": 0.1}, "(+1/0)": {"VASP_eV": 1.89, "dft_eV": 1.9, "difference_as_percent_of_the_gap": 0.1}, "(0/−1)": {"VASP_eV": 2.96, "dft_eV": 2.96, "difference_as_percent_of_the_gap": -0.1}, "(−1/−2)": {"VASP_eV": 3.9, "dft_eV": 3.9, "difference_as_percent_of_the_gap": -0.1}}, "formation_energy_from_the_elements_in_mid_gap": {"VASP_eV": 15.0, "dft_eV": 14.86, "difference_as_percent": -0.9}, "search_by_charge": {"+2": "It found no state more than 0.05 eV lower.", "+1": "It found no state more than 0.05 eV lower.", "0": "It found no state more than 0.05 eV lower.", "−1": "It found no state more than 0.05 eV lower.", "−2": "It found no state more than 0.05 eV lower."}}, "g0w0": {"method": "Our DFT code ran G₀W₀ from r²SCAN, without spin–orbit coupling, on the host's own cell, with a k-mesh of 6×6×6, and on the defect's closed shells, with the supercell's 128 sites and one k-point. A closed shell's quasiparticle gives the level with the atoms held, and our own code corrects that for the cell's size, taking its charge as a point. VASP's energy of the relaxation that follows is added where an electron leaves, and subtracted where one arrives. A level that takes several electrons at once is the mean of its steps. These levels weren't converged in the cell's size or checked against measurements, and a d or f level can depend strongly on the functional from which G₀W₀ starts.", "host's_gap_eV": 6.64, "levels": {"(−1/−2)": {"r²SCAN's_level_as_percent_of_HSE06's_gap": 67, "G₀W₀'s_level_above_its_valence_band_eV": 4.12, "as_percent_of_its_gap": 62, "steps": [{"from_charge": -2, "to_charge": -1, "G₀W₀'s_level_with_the_atoms_held_eV": 3.99, "r²SCAN's_relaxation_energy_eV": 0.41, "change_in_a_larger_supercell_eV": -0.29}]}}}}, "HSE06": {"method": {"name": "HSE06 supercell at one k-point, with the atoms relaxed from where r²SCAN left them after a search in PBEsol, and corrected for its size, with r²SCAN's changes of energy in a larger supercell of 280 atoms", "program": "Our DFT code, after the semilocal runs in VASP 6.6.1, with our own scripts for the search, the relaxations and the size correction", "known_error": "As it's run here, against 33 measured levels of 4d and 5d metals on a site (21 in Si or Ge), this method was 0.12 eV off on average, or 10% of the gap (32% at worst), and mostly too high, where guessing mid-gap is 26% off. Any that it didn't find in the gap (6) count as at its edge. That passed our mark. The tests of the method as it's run here weren't blind: the calculation, and our rules for which values count, were refined after results on those cases had been seen, though nothing was fitted to them."}, "values": {"host_band_gap_eV": 5.79, "stable_charges": [1, 0, -1, -2], "transition_levels": [{"charges": "+1/0", "above_valence_band_eV": 1.61, "below_conduction_band_eV": 4.18}, {"charges": "0/-1", "above_valence_band_eV": 2.67, "below_conduction_band_eV": 3.12}, {"charges": "-1/-2", "above_valence_band_eV": 3.65, "below_conduction_band_eV": 2.14}], "capture_of_a_carrier": {"charge_before": 0, "captures": "electron", "zero_phonon_line_eV": 3.12, "relaxation_energy_eV": 0.45, "mean_phonon_energy_meV": 122, "huang_rhys_factor": 3.7, "classical_barrier_to_nonradiative_capture_eV": 3.99, "emission_peak_if_radiative_eV": 2.67, "emission_width_at_300_K_eV": 0.55}}}, "DD-RSH-CAM": {"method": {"name": "DD-RSH-CAM supercell at one k-point, with the atoms relaxed from where r²SCAN left them after a search in PBEsol, and corrected for its size, with r²SCAN's changes of energy in a larger supercell of 280 atoms", "program": "Our DFT code, after the semilocal runs in VASP 6.6.1, with our own scripts for the search, the relaxations and the size correction", "known_error": "As it's run here, against 31 measured levels of 4d and 5d metals on a site (21 in Si or Ge), this method was 0.17 eV off on average, or 13% of the gap (32% at worst), and mostly too high, where guessing mid-gap is 25% off. Any that it didn't find in the gap (6) count as at its edge. That passed our mark. It gave no value for 2 more. The tests of the method as it's run here weren't blind: the calculation, and our rules for which values count, were refined after results on those cases had been seen, though nothing was fitted to them."}, "values": {"host_band_gap_eV": 6.54, "stable_charges": [2, 1, 0, -1, -2], "transition_levels": [{"charges": "+2/+1", "above_valence_band_eV": 0.14, "below_conduction_band_eV": 6.4}, {"charges": "+1/0", "above_valence_band_eV": 2.1, "below_conduction_band_eV": 4.44}, {"charges": "0/-1", "above_valence_band_eV": 3.13, "below_conduction_band_eV": 3.41}, {"charges": "-1/-2", "above_valence_band_eV": 4.11, "below_conduction_band_eV": 2.43}], "capture_of_a_carrier": {"charge_before": 0, "captures": "electron", "zero_phonon_line_eV": 3.41, "relaxation_energy_eV": 0.47, "mean_phonon_energy_meV": 123, "huang_rhys_factor": 3.8, "classical_barrier_to_nonradiative_capture_eV": 4.66, "emission_peak_if_radiative_eV": 2.94, "emission_width_at_300_K_eV": 0.57}}}}, "agreement": "The functionals r²SCAN, HSE06 and DD-RSH-CAM agree that this defect can turn positive (a donor level) or negative (an acceptor level), but not on its charges: in r²SCAN and DD-RSH-CAM it is stable at a charge of +2, +1, 0, −1 and −2; in HSE06 at +1, 0, −1 and −2. A level counts here however deep it is, and needn't dope the crystal. Of the levels that can be compared, (+1/0) differs most: r²SCAN, HSE06 and DD-RSH-CAM put it 33%, 28% and 32% of the way up their gaps, and differ by 5% of the gap. These results aren't independent: the hybrids start from r²SCAN's structures and spins, or from each other's, and try no other charge, and r²SCAN takes HSE06's band edges.", "formation_energy_from_the_elements_in_mid_gap": {"about": "The guest comes from its element at 0 K, and any atom that it replaces returns to its own, so no compound limits their chemical potentials. The Fermi level is in the middle of HSE06's gap, and each method has its own lowest charge there. The elements have r²SCAN's structures and magnetic orders in each method, but for weak moments and moves worth under 0.05 eV, and any change that r²SCAN found in a larger supercell is added in each. Unless it's noted otherwise, the r²SCAN and rev-vdW-DF2 values are VASP's, shifted by our DFT code's difference from it on single points in r²SCAN. The HSE06 value comes from the same code and supercells as its levels, with no dispersion forces. The rev-vdW-DF2 value comes from single points in VASP on r²SCAN's structures and spins, at each charge within 0.5 eV of the lowest in r²SCAN. HSE06's and rev-vdW-DF2's formation energies haven't been checked against measurements. The charge in mid-gap is 0 in r²SCAN, −1 in HSE06, −1 in rev-vdW-DF2.", "r²SCAN": {"program": "VASP, shifted towards our DFT code", "charge": 0, "energy_eV": 14.86}, "HSE06": {"program": "our DFT code", "charge": -1, "energy_eV": 14.71, "by_charge_with_fermi_level_at_valence_band_top_eV": {"+1": 13.32, "0": 14.93, "−1": 17.6, "−2": 21.25}}, "rev-vdW-DF2": {"program": "VASP, shifted towards our DFT code", "charge": -1, "energy_eV": 14.47}, "agreement": {"on_the_sign": "they agree", "spread_eV": 0.39, "spread_as_percent_of_the_mean_size": 3}}, "explaining_quantities": {"about": "These are for the first supercell, and the charges that came out stable, except those whose energy is only an estimate. Each functional relaxes from the last one's structure, and stops once it's predicted to gain under 8 meV more (16 in r²SCAN, after its first step), so distances may be a few hundredths of an Å off its own minimum, or still the last one's. One k-point can split bonds that should be equal, by as much as 6% for a soft centre in a narrow gap, and so a splitting of that size doesn't show a real distortion. A guest's move off its site may be false too. Orbitals are Kohn–Sham ones at the supercell's one k-point, which misses the band edges, and count from that functional's own valence-band top with no correction for the cell's charge, so they aren't transition levels. The nearest atoms needn't all be bonded.", "host_band_edges_on_r²SCAN's_structure_with_the_mean_potentials_aligned": {"r²SCAN": {"valence_band_top_eV": 0.0, "conduction_band_bottom_eV": 4.98}, "HSE06": {"valence_band_top_eV": -0.7, "conduction_band_bottom_eV": 5.09}}, "host_static_permittivity_in_r²SCAN_principal_values": [6.9, 6.9, 6.9], "r²SCAN": {"moments_and_shares": "within VASP's atomic spheres", "nearest_atoms_of_the_replaced_atom_Å": {"N": [1.56, 1.56, 1.56, 1.56]}, "by_charge": {"+2": {"nearest_atoms_Å": {"N": [1.9, 1.9, 1.94, 1.94]}, "guest_off_its_site_Å": 0.01, "largest_move_of_a_host_atom_Å": 0.37, "the_cell's_moment_μB": 2, "moment_on_the_guest_μB": 0.54, "highest_filled_orbital": {"eV": 0.05, "percent_on_the_guest": 29}, "lowest_empty_orbital": {"eV": 0.39, "percent_on_the_guest": 30}}, "+1": {"nearest_atoms_Å": {"N": [1.92, 1.92, 1.93, 1.94]}, "guest_off_its_site_Å": 0.02, "largest_move_of_a_host_atom_Å": 0.37, "the_cell's_moment_μB": 3, "moment_on_the_guest_μB": 0.83, "highest_filled_orbital": {"eV": 0.51, "percent_on_the_guest": 30}, "lowest_empty_orbital": {"eV": 1.41, "percent_on_the_guest": 41}}, "0": {"nearest_atoms_Å": {"N": [1.92, 1.93, 1.94, 1.95]}, "guest_off_its_site_Å": 0.09, "largest_move_of_a_host_atom_Å": 0.41, "the_cell's_moment_μB": 2, "moment_on_the_guest_μB": 0.61, "highest_filled_orbital": {"eV": 1.41, "percent_on_the_guest": 41}, "lowest_empty_orbital": {"eV": 2.1, "percent_on_the_guest": 41}}, "-1": {"nearest_atoms_Å": {"N": [1.95, 1.95, 1.95, 1.96]}, "guest_off_its_site_Å": 0.03, "largest_move_of_a_host_atom_Å": 0.41, "the_cell's_moment_μB": 1, "moment_on_the_guest_μB": 0.33, "highest_filled_orbital": {"eV": 2.22, "percent_on_the_guest": 42}, "lowest_empty_orbital": {"eV": 2.61, "percent_on_the_guest": 43}}, "-2": {"nearest_atoms_Å": {"N": [1.97, 1.97, 1.98, 1.98]}, "guest_off_its_site_Å": 0.02, "largest_move_of_a_host_atom_Å": 0.41, "the_cell's_moment_μB": 0, "highest_filled_orbital": {"eV": 2.78, "percent_on_the_guest": 44}, "lowest_empty_orbital": {"eV": 5.98, "percent_on_the_guest": 3}}}}, "HSE06": {"moments_and_shares": "Hirshfeld's and Voronoi's, in our DFT code", "nearest_atoms_of_the_replaced_atom_Å": {"N": [1.56, 1.56, 1.56, 1.56]}, "by_charge": {"+1": {"nearest_atoms_Å": {"N": [1.92, 1.92, 1.92, 1.92]}, "guest_off_its_site_Å": 0.01, "largest_move_of_a_host_atom_Å": 0.36, "the_cell's_moment_μB": 3, "moment_on_the_guest_μB": 0.87, "highest_filled_orbital": {"eV": 0.42, "percent_on_the_guest": 21}, "lowest_empty_orbital": {"eV": 2.26, "percent_on_the_guest": 29}}, "0": {"nearest_atoms_Å": {"N": [1.92, 1.92, 1.94, 1.94]}, "guest_off_its_site_Å": 0.09, "largest_move_of_a_host_atom_Å": 0.4, "the_cell's_moment_μB": 2, "moment_on_the_guest_μB": 0.65, "highest_filled_orbital": {"eV": 1.38, "percent_on_the_guest": 27}, "lowest_empty_orbital": {"eV": 2.95, "percent_on_the_guest": 31}}, "-1": {"nearest_atoms_Å": {"N": [1.94, 1.94, 1.95, 1.95]}, "guest_off_its_site_Å": 0.04, "largest_move_of_a_host_atom_Å": 0.4, "the_cell's_moment_μB": 1, "moment_on_the_guest_μB": 0.36, "highest_filled_orbital": {"eV": 2.21, "percent_on_the_guest": 29}, "lowest_empty_orbital": {"eV": 3.51, "percent_on_the_guest": 33}}, "-2": {"nearest_atoms_Å": {"N": [1.96, 1.96, 1.96, 1.96]}, "guest_off_its_site_Å": 0.01, "largest_move_of_a_host_atom_Å": 0.4, "the_cell's_moment_μB": 0, "highest_filled_orbital": {"eV": 2.82, "percent_on_the_guest": 32}, "lowest_empty_orbital": {"eV": 6.79, "percent_on_the_guest": 1}}}}, "DD-RSH-CAM": {"moments_and_shares": "Hirshfeld's and Voronoi's, in our DFT code", "nearest_atoms_of_the_replaced_atom_Å": {"N": [1.56, 1.56, 1.56, 1.56]}, "by_charge": {"+2": {"nearest_atoms_Å": {"N": [1.89, 1.89, 1.93, 1.93]}, "guest_off_its_site_Å": 0.01, "largest_move_of_a_host_atom_Å": 0.37, "the_cell's_moment_μB": 2, "moment_on_the_guest_μB": 0.5, "highest_filled_orbital": {"eV": -0.12, "percent_on_the_guest": 18}, "lowest_empty_orbital": {"eV": 1.85, "percent_on_the_guest": 25}}, "+1": {"nearest_atoms_Å": {"N": [1.92, 1.92, 1.92, 1.93]}, "guest_off_its_site_Å": 0.01, "largest_move_of_a_host_atom_Å": 0.37, "the_cell's_moment_μB": 3, "moment_on_the_guest_μB": 0.84, "highest_filled_orbital": {"eV": 0.31, "percent_on_the_guest": 20}, "lowest_empty_orbital": {"eV": 3.2, "percent_on_the_guest": 28}}, "0": {"nearest_atoms_Å": {"N": [1.92, 1.92, 1.94, 1.94]}, "guest_off_its_site_Å": 0.09, "largest_move_of_a_host_atom_Å": 0.4, "the_cell's_moment_μB": 2, "moment_on_the_guest_μB": 0.64, "highest_filled_orbital": {"eV": 1.43, "percent_on_the_guest": 26}, "lowest_empty_orbital": {"eV": 3.82, "percent_on_the_guest": 30}}, "-1": {"nearest_atoms_Å": {"N": [1.94, 1.94, 1.95, 1.95]}, "guest_off_its_site_Å": 0.03, "largest_move_of_a_host_atom_Å": 0.4, "the_cell's_moment_μB": 1, "moment_on_the_guest_μB": 0.36, "highest_filled_orbital": {"eV": 2.25, "percent_on_the_guest": 28}, "lowest_empty_orbital": {"eV": 4.38, "percent_on_the_guest": 32}}, "-2": {"nearest_atoms_Å": {"N": [1.96, 1.96, 1.97, 1.97]}, "guest_off_its_site_Å": 0.01, "largest_move_of_a_host_atom_Å": 0.4, "the_cell's_moment_μB": 0, "highest_filled_orbital": {"eV": 2.83, "percent_on_the_guest": 31}, "lowest_empty_orbital": {"eV": 7.58, "percent_on_the_guest": 1}}}}}, "structure": {"host": {"relaxed_in": "r²SCAN", "relaxed_by": "our DFT code", "cell": {"a": 3.61}, "sites": [["B", "4a", 0, 0, 0], ["N", "4c", 0.25, 0.25, 0.25]], "starting_structure": "a measured one from the Crystallography Open Database"}, "defect_in_r²SCAN": {"supercell_vectors_Å": [[-7.219, 0.0, 7.219], [0.0, 7.219, 7.219], [-7.219, 7.219, 0.0]], "the_16_nearest_atoms_from_the_guest_by_charge_Å": {"+2": [["N", -1.09, -1.09, 1.1], ["N", 1.09, 1.09, 1.1], ["N", 1.11, -1.11, -1.13], ["N", -1.11, 1.11, -1.13], ["B", -1.85, -1.85, -0.02], ["B", 1.85, 1.85, -0.02], ["B", -1.86, 0.0, 1.86], ["B", 1.86, 0.0, 1.86], ["B", 0.0, -1.87, 1.86], ["B", 0.0, 1.87, 1.86], ["B", -1.86, 1.87, -0.02], ["B", 1.87, -1.87, -0.02], ["B", -1.86, 0.0, -1.88], ["B", 1.86, 0.0, -1.88], ["B", 0.01, -1.86, -1.88], ["B", -0.01, 1.86, -1.88]], "+1": [["N", 1.11, 1.12, 1.1], ["N", -1.12, -1.12, 1.1], ["N", 1.11, -1.11, -1.13], ["N", -1.11, 1.11, -1.13], ["B", 1.86, 0.01, 1.84], ["B", -0.01, -1.86, 1.84], ["B", 0.01, 1.86, 1.84], ["B", -1.86, -0.01, 1.84], ["B", 1.86, 1.86, -0.01], ["B", 1.86, -1.86, -0.03], ["B", -1.86, -1.86, -0.01], ["B", -1.86, 1.86, -0.03], ["B", 1.86, -0.01, -1.88], ["B", 0.01, -1.86, -1.88], ["B", -1.86, 0.01, -1.88], ["B", -0.01, 1.86, -1.88]], "0": [["N", -1.15, 1.16, -1.01], ["N", 1.16, -1.16, -1.01], ["N", -1.09, -1.1, 1.18], ["N", 1.09, 1.1, 1.18], ["B", -1.86, 0.04, -1.76], ["B", 0.04, -1.86, -1.76], ["B", 1.86, -0.04, -1.76], ["B", -0.04, 1.86, -1.76], ["B", -1.84, -1.85, 0.1], ["B", 1.85, 1.85, 0.1], ["B", -1.87, 1.87, 0.06], ["B", 1.87, -1.87, 0.06], ["B", -1.84, -0.01, 1.93], ["B", 0.02, 1.85, 1.93], ["B", 1.85, 0.01, 1.93], ["B", -0.01, -1.85, 1.93]], "-1": [["N", 1.09, 1.11, 1.17], ["N", -1.1, -1.11, 1.17], ["N", -1.13, 1.14, -1.11], ["N", 1.13, -1.15, -1.11], ["B", 1.84, -0.05, -1.82], ["B", -1.84, 0.04, -1.82], ["B", -0.04, 1.85, -1.82], ["B", 0.04, -1.85, -1.82], ["B", 1.83, 1.84, 0.06], ["B", -1.83, -1.84, 0.06], ["B", -1.84, 1.84, -0.01], ["B", 1.84, -1.85, -0.01], ["B", 1.84, 0.02, 1.88], ["B", -1.84, -0.02, 1.88], ["B", 0.02, 1.84, 1.88], ["B", -0.02, -1.85, 1.88]], "-2": [["N", 1.14, -1.14, -1.12], ["N", -1.14, 1.15, -1.12], ["N", -1.13, -1.13, 1.15], ["N", 1.13, 1.14, 1.15], ["B", 0.04, -1.83, -1.82], ["B", -1.83, 0.04, -1.82], ["B", 1.83, -0.04, -1.82], ["B", -0.04, 1.83, -1.82], ["B", 1.83, -1.83, -0.02], ["B", -1.83, -1.83, 0.06], ["B", -1.83, 1.83, -0.02], ["B", 1.83, 1.83, 0.06], ["B", -0.04, -1.83, 1.85], ["B", 0.04, 1.83, 1.85], ["B", -1.83, -0.04, 1.85], ["B", 1.83, 0.04, 1.85]]}}}, "notes": {"on all the methods": ["Charges from +4 to −2 were calculated, in a supercell of 128 atoms whose images lie 10.2 Å apart. There, at one mean-value k-point, away from Γ, VASP relaxed 43 defect structures with PBEsol, and then, with r²SCAN, the best at each charge that the defect held. A relaxation stops, often at its first step in the second functional, once it is predicted to gain under 4 meV more in the first or 8 meV in the second (16 after its first step), and that gain is counted. One that runs out of steps may have up to 50 meV left. The size correction (after Kumagai and Oba) uses a static permittivity of 6.9. Of the structures in PBEsol, 20 began from random distortions, at charges of +2, +1, 0, −1 and −2. Where PBEsol left other forms near the best there, the lowest few were relaxed in r²SCAN too. That stage found no clearly lower state that is counted.", "An electron that might trap itself beside it wasn't sought.", "At a charge of −2 the larger supercell changed the energy by far more than is usual, so the two cells may have relaxed to different structures, and the energies and levels there are less sure.", "Only the nearest neighbours are listed, so longer bonds may be left out.", "Every value leaves out spin–orbit coupling, which in r²SCAN hardly changes the host's gap. It is strong in the 5d shell of Au, so any level or spin that involves that shell is less sure.", "The host was relaxed with its symmetry kept. On a coarser k-mesh that both codes took, VASP's gap with the supercell's PAW files differs from our DFT code's in HSE06 by −0.008 eV (−0.1%), and in DD-RSH-CAM by −0.005 eV (−0.1%).", "DD-RSH-CAM's share of exact exchange comes from the electronic permittivity in r²SCAN, and wasn't made self-consistent. Fitted to the screening in the random-phase approximation on r²SCAN's bands, its inverse range is 1.65 Å⁻¹.", "The search can still miss a lower structure. In 91 settled defects of a random sample, twelve further random starting structures at each charge that they held lowered the least energy at some Fermi level by over 0.1 eV in 11, in r²SCAN's first supercell. The median of those falls was 0.4 eV (17% of the gap), and the largest 1.9 eV. Counting unstable charges too, 27 of 424 states fell by over 0.1 eV. This record's values include no such further random structures.", "To scale any error here, 0.1 eV is 1.7% of this crystal's gap in HSE06. The tests and other runs of ours that the methods' notes cite mostly used earlier builds of the programs."], "on r²SCAN": ["Aligned by the mean electrostatic potential, HSE06's valence-band top lies 0.70 eV below r²SCAN's, and its conduction-band bottom 0.11 eV above r²SCAN's, whose gap is 4.98 eV with the supercell's settings. Unless it is said below, a deep level stays put while those edges move, so its depth changes by that edge's shift.", "With r²SCAN, VASP also relaxed the states that are stable or nearly so in a larger supercell, of 280 atoms whose images lie 13.0 Å apart, and corrected them likewise. That changed their energies by −0.19 eV at +2, −0.30 eV at +1, −0.26 eV at 0, −0.41 eV at −1 and −0.70 eV at −2. The results include those changes, while the structures and the relaxation that follows a capture are the first cell's. Any other charge takes the change of the nearest one that was repeated. Counting from the valence-band top, the first cell alone gave (+2/+1) at 0.37 eV; (+1/0) at 1.85 eV; (0/−1) at 3.11 eV; (−1/−2) at 4.19 eV. A still larger cell might move (+2/+1), (0/−1), (−1/−2) and the formation energy by up to as much again, either way.", "At a charge of 0, with two unpaired electrons and 63% of the atoms' spin on one Au and two N, it has 4 N at 1.92 to 1.95 Å, where B had 4 N at 1.56 Å. At a charge of −1, with one unpaired electron and 74% of the atoms' spin on one Au and two N, it has 4 N at 1.95 Å, where B had 4 N at 1.56 Å. At a charge of +1, with three unpaired electrons, it has 4 N at 1.93 Å, where B had 4 N at 1.56 Å. At a charge of +2, with two unpaired electrons and 63% of the atoms' spin on one Au and two N, it has 4 N at 1.90 to 1.94 Å, where B had 4 N at 1.56 Å. At a charge of −2, it has 4 N at 1.97 Å, where B had 4 N at 1.56 Å.", "At a charge of −1 the defect can capture a hole from the valence-band top, which frees 2.96 eV. The atoms then move, by 0.9 amu^½ Å in mass-weighted distance, and give 0.40 eV to phonons, so the emission peaks at 2.57 eV. Of that relaxation, 0.17 eV is the correction for the cell's size, mostly for the ions' polarisation beyond it. The motion and its forces are only those within the cell. By the forces that set off that motion, the phonons' mean energy is 118 meV, and so the Huang–Rhys factor is 3.3. That makes the band 0.51 eV wide at half its height in the cold, and 0.51 eV at 300 K. The two states' parabolas cross 4.2 eV up, which is the classical barrier to capture without light. Any error in HSE06's gap passes into these energies. Stiff modes rule the phonons' mean energy, so the Huang–Rhys factor is a lower bound. This isn't the light of a transition within Au's own d or f shells, which wasn't calculated. In our tests of an earlier version of this method in GaN, emission peaks were 0.15 to 0.9 eV too low, or 4 to 26% of its gap.", "Where Au has a partly filled d or f shell, its levels are less sure, since r²SCAN misplaces such a shell. That near the valence-band top, and at so high a charge, (+2/+1) may not lie in the gap at all, given the error of the correction for the cell's size.", "With the Fermi level at the valence-band top, the formation energy is 12.95 eV at a charge of +4. By these runs that charge is never stable, and in a larger cell the defect may not keep it.", "N₂ is taken as no richer than at 1000 K and 1 bar, and all else is at 0 K.", "The supercell's shape and volume were held, and the strain around this Au reaches its images, so the formation energies may be too high or too low.", "At a charge of +3, where it isn't stable, the last carriers may be the band's own, which only so small a cell holds near the defect. The size correction reaches 3.2 eV in the first supercell, so the energy at a charge of +3 and +2 is less sure. The level (+2/+1) lies inside r²SCAN's own valence band, and would leave the gap if it moved with that edge to HSE06's. HSE06 often makes so wide a gap too narrow, by a few tenths of an eV or, in the widest, by over 2 eV, so levels may lie further from one edge or both than is given, and one just inside the true gap may be missed. The edges' error also passes into the formation energies of charged states, and of those with a shallow or localised carrier.", "The chemical potentials rest on energies at 0 K in r²SCAN, by our DFT code, of the elements, the host and any competing phases, each relaxed within its symmetry and searched for lower magnetic states in small cells. Those phases were picked from lists of known and predicted crystals by earlier calculations and learned potentials' estimates, so one may have been missed. Unmeasured cells that seem to be only the host with a little of the guest weren't counted."], "on HSE06": ["Our DFT code then relaxed the perfect cell and eight of the defect's structures in HSE06, on the same lattice. The perfect cell's atoms hardly moved. The valence-band top is the perfect cell's highest level, moved by HSE06's step from its k-point to the true top, and the gap of 5.8 eV is HSE06's by our DFT code.", "At each structure's end our DFT code searched for a lower electronic state, with the net spin free. The atoms were held in that search, so it can miss a state that is lower only once they have moved. For the states that count it found none more than 0.03 eV lower.", "With r²SCAN, VASP also relaxed the states that are stable or nearly so in a larger supercell, of 280 atoms whose images lie 13.0 Å apart, and corrected them likewise. That changed their energies by −0.19 eV at +2, −0.30 eV at +1, −0.26 eV at 0, −0.41 eV at −1 and −0.70 eV at −2. HSE06 wasn't run in that cell, and its energies at those charges are given the same changes. A still larger cell might move a level by up to as much again, either way. Any other charge takes the change of the nearest one that was repeated.", "As the Fermi level rises through the gap, the defect's charge goes from +1 to 0, then −1, then −2. (+1/0) lies 1.61 eV above the valence-band top and 4.18 eV below the conduction-band bottom. (0/−1) lies 2.67 eV above the valence-band top and 3.12 eV below the conduction-band bottom. (−1/−2) lies 3.65 eV above the valence-band top and 2.14 eV below the conduction-band bottom.", "Counting from the valence-band top, the study from r²SCAN's energies, in the same gap, has (+2/+1) at 0.25 eV; (+1/0) at 1.89 eV; (0/−1) at 2.96 eV; (−1/−2) at 3.90 eV.", "At a charge of 0, with two unpaired electrons and 62% of the atoms' spin on one Au and two N, it has 4 N at 1.92 to 1.94 Å, where B had 4 N at 1.56 Å. At a charge of +1, with three unpaired electrons, it has 4 N at 1.92 Å, where B had 4 N at 1.56 Å. At a charge of −1, with one unpaired electron and 71% of the atoms' spin on one Au and two N, it has 4 N at 1.94 Å, where B had 4 N at 1.56 Å. At a charge of −2, it has 4 N at 1.96 Å, where B had 4 N at 1.56 Å.", "The defect's own relaxation in HSE06 gained 0.05 eV at +4, 0.02 eV at +3, 0.02 eV at +2, 0.01 eV at +1, 0.01 eV at 0, 0.02 eV at −1 and 0.02 eV at −2.", "At a charge of 0 the defect can capture an electron from the conduction-band bottom, which frees 3.12 eV. The atoms then move, by 0.9 amu^½ Å in mass-weighted distance, and give 0.45 eV to phonons, so the emission peaks at 2.67 eV. Of that relaxation, 0.17 eV is the correction for the cell's size, mostly for the ions' polarisation beyond it. The motion and its forces are only those within the cell. By the forces that set off that motion, the phonons' mean energy is 122 meV, and so the Huang–Rhys factor is 3.7. That makes the band 0.55 eV wide at half its height in the cold, and 0.55 eV at 300 K. The two states' parabolas cross 4.0 eV up, which is the classical barrier to capture without light. Any error in HSE06's gap passes into these energies. Stiff modes rule the phonons' mean energy, so the Huang–Rhys factor is a lower bound. This isn't the light of a transition within Au's own d or f shells, which wasn't calculated. This hybrid's light, as it's calculated here, wasn't checked against measurement.", "Where Au has a partly filled d or f shell, its levels are less sure, since its starting structures and spins come from semilocal functionals, and a hybrid too can misplace such a shell.", "HSE06 often makes so wide a gap too narrow, by a few tenths of an eV or, in the widest, by over 2 eV, so levels may lie further from one edge or both than is given, and one just inside the true gap may be missed.", "The search can miss holes that are trapped on separate anions, and the hybrid was given a further start for them only where its notes say so, on one choice of atoms. So a state with several holes may lie lower than any here, by some tenths of an eV or more, which would move or add levels on the valence band's side."], "on DD-RSH-CAM": ["Our DFT code then relaxed the perfect cell and eight of the defect's structures in DD-RSH-CAM, on the same lattice. The perfect cell's atoms hardly moved. The valence-band top is the perfect cell's highest level, moved by DD-RSH-CAM's step from its k-point to the true top, and the gap of 6.5 eV is DD-RSH-CAM's by our DFT code. DD-RSH-CAM's share of exact exchange falls from 100% at short range to 22% at long range, which is the inverse of the crystal's electronic permittivity, and is half way between at 0.3 Å.", "At each structure's end our DFT code searched for a lower electronic state, with the net spin free. The atoms were held in that search, so it can miss a state that is lower only once they have moved. For the states that count it found none more than 0.03 eV lower.", "With r²SCAN, VASP also relaxed the states that are stable or nearly so in a larger supercell, of 280 atoms whose images lie 13.0 Å apart, and corrected them likewise. That changed their energies by −0.19 eV at +2, −0.30 eV at +1, −0.26 eV at 0, −0.41 eV at −1 and −0.70 eV at −2. DD-RSH-CAM wasn't run in that cell, and its energies at those charges are given the same changes. A still larger cell might move a level by up to as much again, either way. Any other charge takes the change of the nearest one that was repeated.", "As the Fermi level rises through the gap, the defect's charge goes from +2 to +1, then 0, then −1, then −2. (+2/+1) lies 0.14 eV above the valence-band top and 6.40 eV below the conduction-band bottom. (+1/0) lies 2.10 eV above the valence-band top and 4.44 eV below the conduction-band bottom. (0/−1) lies 3.13 eV above the valence-band top and 3.41 eV below the conduction-band bottom. (−1/−2) lies 4.11 eV above the valence-band top and 2.43 eV below the conduction-band bottom.", "Counting from the valence-band top, the study from r²SCAN's energies, in HSE06's gap of 5.8 eV, has (+2/+1) at 0.25 eV; (+1/0) at 1.89 eV; (0/−1) at 2.96 eV; (−1/−2) at 3.90 eV. That puts (+2/+1) 5.54 eV, (+1/0) 3.90 eV, (0/−1) 2.83 eV and (−1/−2) 1.89 eV below HSE06's conduction-band bottom.", "At a charge of 0, with two unpaired electrons and 63% of the atoms' spin on one Au and two N, it has 4 N at 1.92 to 1.94 Å, where B had 4 N at 1.56 Å. At a charge of +1, with three unpaired electrons and 75% of the atoms' spin on one Au and four N, it has 4 N at 1.92 Å, where B had 4 N at 1.56 Å. At a charge of −1, with one unpaired electron and 75% of the atoms' spin on one Au and two N, it has 4 N at 1.94 Å, where B had 4 N at 1.56 Å. At a charge of +2, with two unpaired electrons and 62% of the atoms' spin on one Au and two N, it has 4 N at 1.89 to 1.93 Å, where B had 4 N at 1.56 Å. At a charge of −2, it has 4 N at 1.96 Å, where B had 4 N at 1.56 Å.", "The defect's own relaxation in DD-RSH-CAM gained 0.07 eV at +4, 0.03 eV at +3, 0.02 eV at +2, 0.01 eV at +1, 0.01 eV at 0, 0.02 eV at −1 and 0.02 eV at −2.", "At a charge of 0 the defect can capture an electron from the conduction-band bottom, which frees 3.41 eV. The atoms then move, by 1.0 amu^½ Å in mass-weighted distance, and give 0.47 eV to phonons, so the emission peaks at 2.94 eV. Of that relaxation, 0.17 eV is the correction for the cell's size, mostly for the ions' polarisation beyond it. The motion and its forces are only those within the cell. By the forces that set off that motion, the phonons' mean energy is 123 meV, and so the Huang–Rhys factor is 3.8. That makes the band 0.56 eV wide at half its height in the cold, and 0.57 eV at 300 K. The two states' parabolas cross 4.7 eV up, which is the classical barrier to capture without light. Any error in DD-RSH-CAM's gap passes into these energies. Stiff modes rule the phonons' mean energy, so the Huang–Rhys factor is a lower bound. This isn't the light of a transition within Au's own d or f shells, which wasn't calculated. This hybrid's light, as it's calculated here, wasn't checked against measurement.", "Where Au has a partly filled d or f shell, its levels are less sure, since its starting structures and spins come from semilocal functionals, and a hybrid too can misplace such a shell. That near the valence-band top, and at so high a charge, (+2/+1) may not lie in the gap at all, given the error of the correction for the cell's size.", "The search can miss holes that are trapped on separate anions, and the hybrid was given a further start for them only where its notes say so, on one choice of atoms. So a state with several holes may lie lower than any here, by some tenths of an eV or more, which would move or add levels on the valence band's side."]}, "run_times": ["HSE06 single point, with a search for lower states, in our DFT code, 2 runs (128 atoms): 215 to 1,002 s each on 8 vCPUs (AMD EPYC).", "HSE06 relaxation, with a search for lower states, in our DFT code, 9 runs (128 atoms): 81 to 2,941 s each on 8 vCPUs (AMD EPYC, Intel Xeon).", "HSE06 band edges of the host in our DFT code (2 atoms): 5 s on 16 vCPUs (AMD EPYC).", "DD-RSH-CAM single point, with a search for lower states, in our DFT code, 2 runs (128 atoms): 271 to 3,024 s each on 8 vCPUs (AMD EPYC).", "DD-RSH-CAM relaxation, with a search for lower states, in our DFT code, 9 runs (128 atoms): 178 to 5,665 s each on 8 vCPUs (AMD EPYC, Intel Xeon).", "DD-RSH-CAM band edges of the host in our DFT code (2 atoms): 8 s on 16 vCPUs (AMD EPYC).", "HSE06 single point of a reference in our DFT code, 2 runs (1 to 12 atoms): 19 to 36 s each on 8 vCPUs (AMD EPYC).", "r²SCAN single point, with a search for lower states, in our DFT code, 6 runs (128 atoms): 38 to 218 s each on 8 vCPUs (AMD EPYC, Intel Xeon).", "r²SCAN single point of a reference in our DFT code, 2 runs (1 to 12 atoms): 3 to 6 s each on 8 vCPUs (AMD EPYC, Intel Xeon).", "G₀W₀ of the host in our DFT code (2 atoms): 7 s on 16 vCPUs (AMD EPYC).", "G₀W₀ of a doped supercell in our DFT code (128 atoms): 74 s on 16 vCPUs (Intel Xeon)."]}